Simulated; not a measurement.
{"formula": "VCrMnSi", "space_group": "F-43m", "property": "magnetic moments under pressure", "method": {"name": "r²SCAN, from cells of slightly less and more volume with the shape and atoms relaxed, at 0 K", "program": "dft", "known_error": "In our tests of r²SCAN on three strongly magnetic metals, the net moment's fall with pressure was within 12% of the measured one in two of them, but three times too small in YFe₂, and in 29 crystals whose d ln m/d ln V was 1 or more, another meta-GGA found no magnetic order in half, and typically differed by a factor of two in the rest."}, "notes": ["r²SCAN can give V, Cr or Mn moments that are too large, or that the real metal lacks, and may then make it far too soft. In one test, on ten metals in which a third or more of the atoms were of those elements and had at least 1 μB, three bulk moduli were 24 to 43% below the measured ones, and the rest within 18%.", "The remaining notes are on the crystal's structure and ground state.", "r²SCAN puts the magnetic metals Cr, Fe and Co too low in energy beside many of their compounds, so one that has been made can seem unstable, most of all where that element is among its competing phases.", "r²SCAN can give a metal moments that are too large, or that the real one lacks, and can choose the wrong order."], "values": {"log_moment_slope_with_log_volume": 1.8, "hydrostatic_bulk_modulus_GPa": 213}, "structure": {"cell": {"a": 5.728}, "sites": [["V", "4a", 0, 0, 0], ["Cr", "4c", 0.25, 0.25, 0.25], ["Mn", "4d", 0.75, 0.75, 0.75], ["Si", "4b", 0.5, 0.5, 0.5]], "relaxed_in": "r²SCAN", "starting_structure": "a calculated one from the Open Quantum Materials Database"}, "ground_state": {"method": "r²SCAN", "program": "dft", "energy_above_hull_meV_per_atom": 16, "magnetic_order": "ferrimagnetic"}, "notes_on_the_results": {"notes": ["With 2% less and more volume (steps of 0.02 in ln V), and the shape and atoms relaxed, in the same magnetic order, the pressure changes by +4.47 and −4.05 GPa, which is a bulk modulus of 213 GPa.", "The integral of the spin density's size, which is 1.15 μB per atom, changes by −3.54% when squeezed and by +3.67% when stretched, so d ln m/d ln V is 1.80. The net moment doesn't change."]}, "run_times": {"this_property": ["r²SCAN relaxation in a fixed cell, 3 runs (4 atoms, 16×16×16 k-mesh, spin-polarised, 1 step): 6 to 15 s each on 16 vCPUs (Intel Xeon), summing to 28 s."]}}